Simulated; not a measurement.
{"series": "The ions of ZnMe₂₋ₙ(vinyl)ₙ, in the gas", "what_changes": "the number of Me ligands that vinyl replaces, n", "about": "These values are gathered from the members' own records, and the series may have further members that aren't given here. A pair of members is compared in the methods that have both. The methods disagree on it if two put it in opposite orders, each by more than any stated margin, and it's otherwise too close to tell if one is within that margin. Signs are counted likewise. A percentage is null where the mean size is within the margin. Agreement between methods doesn't show that they're right.", "quantities": [{"quantity": "the vertical ionisation energy, in eV", "methods_and_checks": ["Single points in PySCF, in a triple-zeta basis with diffuse functions (quadruple zeta for CCSD(T)), on ωB97X-D3(BJ) structures, with a shared spin–orbit shift and, unless the value is vertical, zero-point energy. A member may never have been made. The check that follows covers only the members that are marked as within it. On 58 measured vertical ionisation energies of main-group molecules (all closed-shell, and mostly halides, hydrides and organics), ωB97M-V is off by a mean of 0.14 eV (1.3%), which passes the limit of 3% that was set beforehand, as do its trends."], "members": [{"member": "ZnMe2", "note": "It's within the check.", "ωB97M-V": 9.5, "PBE0-D3(BJ)": 9.26, "r²SCAN-D4": 9.19, "B2GP-PLYP-D3(BJ)": 9.39, "CCSD(T)": 9.48}, {"member": "ZnMe(vinyl)", "ωB97M-V": 9.54, "PBE0-D3(BJ)": 9.27, "r²SCAN-D4": 9.14, "B2GP-PLYP-D3(BJ)": 9.45, "CCSD(T)": 9.55}, {"member": "Zn(vinyl)2", "ωB97M-V": 9.58, "PBE0-D3(BJ)": 9.27, "r²SCAN-D4": 9.09, "B2GP-PLYP-D3(BJ)": 9.5, "CCSD(T)": 9.59}], "agreement": {"margin": 0.05, "all methods": {"on_each_member's_sign": {"agree": 3, "disagree": 0}, "on_each_pair's_order": {"agree": 0, "disagree": 1, "too_close_to_tell": 2}}, "PBE0-D3(BJ) against ωB97M-V": {"on_each_member's_sign": {"agree": 3, "disagree": 0}, "on_each_pair's_order": {"agree": 0, "disagree": 0, "too_close_to_tell": 3}, "mean_difference": -0.273, "mean_absolute_difference_as_percent_of_the_mean_size": 2.9, "mean_absolute_difference_in_changes_between_members_as_percent_of_their_mean_size": 87.5}, "r²SCAN-D4 against ωB97M-V": {"on_each_member's_sign": {"agree": 3, "disagree": 0}, "on_each_pair's_order": {"agree": 0, "disagree": 1, "too_close_to_tell": 2}, "mean_difference": -0.4, "mean_absolute_difference_as_percent_of_the_mean_size": 4.2, "mean_absolute_difference_in_changes_between_members_as_percent_of_their_mean_size": 225.0}, "B2GP-PLYP-D3(BJ) against ωB97M-V": {"on_each_member's_sign": {"agree": 3, "disagree": 0}, "on_each_pair's_order": {"agree": 1, "disagree": 0, "too_close_to_tell": 2}, "mean_difference": -0.0933, "mean_absolute_difference_as_percent_of_the_mean_size": 1.0, "mean_absolute_difference_in_changes_between_members_as_percent_of_their_mean_size": 37.5}, "CCSD(T) against ωB97M-V": {"on_each_member's_sign": {"agree": 3, "disagree": 0}, "on_each_pair's_order": {"agree": 1, "disagree": 0, "too_close_to_tell": 2}, "mean_difference": 0.0, "mean_absolute_difference_as_percent_of_the_mean_size": 0.1, "mean_absolute_difference_in_changes_between_members_as_percent_of_their_mean_size": 37.5}}}, {"quantity": "the adiabatic ionisation energy, in eV", "methods_and_checks": ["Single points in PySCF, in a triple-zeta basis with diffuse functions (quadruple zeta for CCSD(T)), on ωB97X-D3(BJ) structures, with a shared spin–orbit shift and, unless the value is vertical, zero-point energy. A member may never have been made. Each ion has the lowest form that any start reached. Other isomers weren't searched for, and may lie lower. The check that follows covers only the members that are marked as within it. On 34 measured adiabatic ionisation energies of main-group molecules (mostly small hydrides, halides and alkyls, and none of Ga, In, Sn or Zn), ωB97M-V is off by a mean of 0.16 eV (1.6%), which passes the limit of 3% that was set beforehand, as do its trends."], "members": [{"member": "ZnMe2", "ωB97M-V": 9.04, "PBE0-D3(BJ)": 8.81, "r²SCAN-D4": 8.74, "B2GP-PLYP-D3(BJ)": 8.92, "CCSD(T)": 9.0}, {"member": "ZnMe(vinyl)", "ωB97M-V": 8.95, "PBE0-D3(BJ)": 8.78, "r²SCAN-D4": 8.69, "B2GP-PLYP-D3(BJ)": 8.93, "CCSD(T)": 9.07}, {"member": "Zn(vinyl)2", "ωB97M-V": 9.0, "PBE0-D3(BJ)": 8.82, "r²SCAN-D4": 8.7, "B2GP-PLYP-D3(BJ)": 8.99, "CCSD(T)": 9.13}], "agreement": {"margin": 0.05, "all methods": {"on_each_member's_sign": {"agree": 3, "disagree": 0}, "on_each_pair's_order": {"agree": 0, "disagree": 1, "too_close_to_tell": 2}}, "PBE0-D3(BJ) against ωB97M-V": {"on_each_member's_sign": {"agree": 3, "disagree": 0}, "on_each_pair's_order": {"agree": 0, "disagree": 0, "too_close_to_tell": 3}, "mean_difference": -0.193, "mean_absolute_difference_as_percent_of_the_mean_size": 2.1, "mean_absolute_difference_in_changes_between_members_as_percent_of_their_mean_size": 66.7}, "r²SCAN-D4 against ωB97M-V": {"on_each_member's_sign": {"agree": 3, "disagree": 0}, "on_each_pair's_order": {"agree": 0, "disagree": 0, "too_close_to_tell": 3}, "mean_difference": -0.287, "mean_absolute_difference_as_percent_of_the_mean_size": 3.2, "mean_absolute_difference_in_changes_between_members_as_percent_of_their_mean_size": 44.4}, "B2GP-PLYP-D3(BJ) against ωB97M-V": {"on_each_member's_sign": {"agree": 3, "disagree": 0}, "on_each_pair's_order": {"agree": 0, "disagree": 0, "too_close_to_tell": 3}, "mean_difference": -0.05, "mean_absolute_difference_as_percent_of_the_mean_size": 0.6, "mean_absolute_difference_in_changes_between_members_as_percent_of_their_mean_size": 122.2}, "CCSD(T) against ωB97M-V": {"on_each_member's_sign": {"agree": 3, "disagree": 0}, "on_each_pair's_order": {"agree": 0, "disagree": 1, "too_close_to_tell": 2}, "mean_difference": 0.07, "mean_absolute_difference_as_percent_of_the_mean_size": 1.1, "mean_absolute_difference_in_changes_between_members_as_percent_of_their_mean_size": 188.9}}}, {"quantity": "the peak of the total cross section for ionisation by electrons, in Å²", "methods_and_checks": ["The binary-encounter-Bethe (BEB) model, on PySCF's Hartree–Fock orbitals with its threshold moved to DFT's ionisation energy, or on G₀W₀'s levels from ωB97X-D3(BJ). Both have core potentials beyond Ne. On 13 measured peak cross sections of main-group molecules (etchants, CO2 and halides of Si, Ga, Ge and Sn), BEB on Hartree–Fock's levels is off by a mean of 1.54 Å² (20.6%), and it misses the limits that were set beforehand (20% in values, 50% in their differences, and 85% of those with the right sign). On those 13, BEB on G₀W₀'s levels is off by 22.7%, and misses the limits too. On 7 more (alcohols, oxides of nitrogen and C2H2), which are too few to judge, the two are off by 12.5% and 20.6%, or 16.1% and 19.5% with a rough value for SiMe4."], "members": [{"member": "ZnMe2", "BEB on Hartree–Fock's levels": 9.07, "BEB on G₀W₀'s levels": 9.72}, {"member": "ZnMe(vinyl)", "BEB on Hartree–Fock's levels": 10.8, "BEB on G₀W₀'s levels": 11.5}, {"member": "Zn(vinyl)2", "BEB on Hartree–Fock's levels": 12.6, "BEB on G₀W₀'s levels": 13.4}], "agreement": {"BEB on G₀W₀'s levels against BEB on Hartree–Fock's levels": {"on_each_member's_sign": {"agree": 3, "disagree": 0}, "on_each_pair's_order": {"agree": 3, "disagree": 0}, "mean_difference": 0.717, "mean_absolute_difference_as_percent_of_the_mean_size": 6.6, "mean_absolute_difference_in_changes_between_members_as_percent_of_their_mean_size": 4.2}}}, {"quantity": "the mean static electronic polarisability, in Å³", "methods_and_checks": ["ωB97M-V without its VV10 term, in PySCF, with all electrons in x2c-TZVPPall and diffuse functions. The polarisability is the electronic part alone, from the dipole in small static fields. The check that follows covers only the members that are marked as within it. On 16 measured polarisabilities (of hydrides, halides, three metallocenes and OsO4), ωB97M-V is off by a mean of 0.31 Å³ (3.6%), which passes the limit of 6% that was set beforehand, as do its trends."], "members": [{"member": "ZnMe2", "ωB97M-V": 7.84}, {"member": "ZnMe(vinyl)", "ωB97M-V": 9.54}, {"member": "Zn(vinyl)2", "ωB97M-V": 11.3}]}]}